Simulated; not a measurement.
{"formula": "Mg3ZnSe4", "space_group": "P-43m", "property": "point defect", "of": {"defect": "Se vacancy"}, "method": {"name": "HSE06 supercell at one k-point, with the atoms held where r²SCAN+rVV10 left them after a search in PBEsol, and corrected for its size", "program": "VASP 6.6.1, with our DFT code for the band gap and the permittivities, and pydefect 0.10.1 for the correction", "known_error": "Seven anion vacancies' levels were 0.5 eV from measured ones on average."}, "notes": ["Charges from +2 to −2 were calculated, in a supercell of 48 atoms whose images lie 10.1 Å apart. There, at one mean-value k-point, away from Γ, VASP relaxed 13 defect structures with PBEsol, and then, with r²SCAN+rVV10, the best at each charge that the defect held. A relaxation stops, often at its first step in the second functional, once it is predicted to gain under 4 meV more in the first or 8 meV in the second, and that gain is counted. One that runs out of steps may have up to 50 meV left. The size correction (after Kumagai and Oba) uses a static permittivity of 7.3.", "The remaining notes are on the crystal's structure and ground state.", "The gap in r²SCAN+rVV10 is typically 20 to 30% too narrow, by our tests."], "caution": "Some of these results are doubtful; see the notes after them.", "structure": {"cell": {"a": 5.857}, "sites": [["Mg", "3c", 0, 0.5, 0.5], ["Zn", "1a", 0, 0, 0], ["Se", "4e", 0.2434, 0.2434, 0.2434]], "relaxed_in": "r²SCAN+rVV10", "starting_structure": "a calculated one from the Alexandria database"}, "values": {"host_band_gap_eV": 3.25, "stable_charges": [2, 0], "further_charges_may_be_stable": true, "transition_levels": [{"charges": "+2/0", "above_valence_band_eV": 1.88, "below_conduction_band_eV": 1.37}]}, "ground_state": {"method": "r²SCAN+rVV10", "program": "our DFT code", "energy_above_hull_meV_per_atom": 31, "magnetic_order": "none"}, "notes_on_the_results": {"notes": ["VASP then ran HSE06 on five of the defect's structures and on the perfect cell, with the atoms held. Those are the states that were stable in r²SCAN or might become so, and the hybrid hasn't tested any other charge. The valence-band top is the perfect cell's highest level, moved by r²SCAN's step from its k-point to the true top, and the gap of 3.2 eV is HSE06's by our DFT code.", "As the Fermi level rises through the gap, the defect's charge goes from +2 to 0. (+2/0) lies 1.88 eV above the valence-band top and 1.37 eV below the conduction-band bottom. It takes more than one electron at once, but there the charge +1 lies 0.09 eV higher, so near that a negative U isn't shown. No negative state was found to be stable in the gap (though the crossing (0/−1) lies only 0.04 eV inside the conduction band).", "Counting from the valence-band top, the study from r²SCAN+rVV10's energies, in the same gap, has (+2/0) at 1.77 eV; (0/−1) at 3.17 eV.", "At a charge of +2, its nearest Zn (at first 2.47 Å away) moves about 0.7 Å outwards, and its 3 nearest Mg (at first 2.56 Å away) move about 0.6 Å outwards. At a charge of 0, its nearest Zn (at first 2.47 Å away) moves about 0.6 Å inwards, and its 3 nearest Mg (at first 2.56 Å away) move about 0.3 Å inwards.", "HSE06 often makes so wide a gap too narrow, by a few tenths of an eV or, in the widest, by over 2 eV, so levels may lie further from one edge or both than is given, and one just inside the true gap may be missed."]}, "run_times": {"this_property": ["Our DFT code, r²SCAN single point, 2 runs (8 atoms): 7 s (54 k-points) and 27 s (256 k-points) on 4 vCPUs.", "Our DFT code, r²SCAN single point with band energies, 3 runs (8 atoms): from 4 s (54 k-points, bands at 2 k-points) to 9 s (54 k-points, bands at 19 k-points) on 4 vCPUs, summing to 21 s.", "Our DFT code, HSE06 single point (8 atoms, 54 k-points): 9 s on 16 vCPUs (AMD EPYC).", "Our DFT code, r²SCAN DFPT Γ-point phonons, permittivity and Born charges with their ground state (8 atoms, 5×5×5 k-mesh, further k-points of its own for the field's response): 71 s on 4 vCPUs (Intel Xeon 6975P-C).", "pydefect, finite-size charge corrections, 18 runs: 2 to 4 s each on 4 vCPUs (AMD EPYC), summing to 47 s.", "Its runs, timed or not, include those on the perfect crystal, and the semilocal search for the defect's structures."]}}